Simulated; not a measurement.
{"formula": "Bi2WO4(TeO3)2", "space_group": "C2/c", "property": "point defect", "of": {"defect": "Sn on Bi's site"}, "method": {"name": "DD-RSH-CAM supercell at one k-point, with the atoms held where r²SCAN+rVV10 left them after a search in PBEsol, and corrected for its size", "program": "VASP 6.6.1, with our DFT code for the band gap and the permittivities, and pydefect 0.10.1 for the correction", "known_error": "Seventeen donors' levels were 0.19 eV from measured ones on average, but the six deeper than 0.1 eV were 0.4 off and the worst 1.7."}, "notes": ["Charges from +1 to −1 were calculated, in a supercell of 90 atoms whose images lie 10.4 Å apart. There, at one mean-value k-point, away from Γ, VASP relaxed nine defect structures with PBEsol, and then, with r²SCAN+rVV10, the best at each charge that the defect held. A relaxation stops, often at its first step in the second functional, once it is predicted to gain under 4 meV more in the first or 8 meV in the second, and that gain is counted. One that runs out of steps may have up to 50 meV left. The size correction (after Kumagai and Oba) uses a static permittivity of 17 to 32 by axis.", "Only the nearest neighbours are listed, so longer bonds may be left out.", "The remaining notes are on the crystal's structure and ground state.", "Without spin–orbit coupling, a wide gap in r²SCAN+rVV10 of an oxide of Bi is typically within about 10% of the measured edge of absorption.", "With spin–orbit coupling a gap in r²SCAN+rVV10 is usually too narrow, so it needn't be nearer the real one than the gap without."], "caution": "The crystal's structure or ground state is in some doubt; see the notes after the results.", "values": {"host_band_gap_eV": 4.59, "stable_charges": [1, -1], "further_charges_may_be_stable": true, "transition_levels": [{"charges": "+1/-1", "above_valence_band_eV": 2.47, "below_conduction_band_eV": 2.12}]}, "structure": {"cell": {"a": 12.478, "b": 5.584, "c": 12.224, "beta": 91.19}, "sites": [["Bi", "8f", 0.0921, 0.2443, 0.0463], ["W", "4e", 0, 0.8142, 0.25], ["Te", "8f", 0.1928, 0.2682, 0.3581], ["O", "8f", 0.0021, 0.0961, 0.8998], ["O", "8f", 0.0761, 0.3942, 0.4383], ["O", "8f", 0.1101, 0.3849, 0.7409], ["O", "8f", 0.1156, 0.1096, 0.2453], ["O", "8f", 0.2186, -0.0024, 0.4499]], "relaxed_in": "r²SCAN+rVV10", "starting_structure": "a calculated one from the Materials Project"}, "ground_state": {"method": "r²SCAN+rVV10", "program": "our DFT code", "energy_above_hull_meV_per_atom": 0, "magnetic_order": "none"}, "notes_on_the_results": {"notes": ["VASP then ran DD-RSH-CAM on three of the defect's structures and on the perfect cell, with the atoms held. Those are the states that were stable in r²SCAN or might become so, and the hybrid hasn't tested any other charge. The valence-band top is the perfect cell's highest level, moved by r²SCAN's step from its k-point to the true top, and the gap of 4.6 eV is DD-RSH-CAM's by our DFT code. These values leave out spin–orbit coupling, which narrows the ground state's gap by 0.27 eV. DD-RSH-CAM's share of exact exchange falls from 100% at short range to 19% at long range, which is the inverse of the crystal's electronic permittivity, and is half way between at 0.4 Å. Where a band edge is made of d levels whose shell isn't full, DD-RSH-CAM's gap can be far too wide: by 1 to 3 eV in the monoxides from MnO to NiO (Liu et al., 2020, J. Phys.: Condens. Matter 32, 015502). In our tests it is 0.7 eV too wide in TiO₂, whose shell is empty, and in LiCoO₂, whose cobalt has no moment, it is 6.5 eV where HSE06 gives 4.2.", "As the Fermi level rises through the gap, the defect's charge goes from +1 to −1. (+1/−1) lies 2.47 eV above the valence-band top and 2.12 eV below the conduction-band bottom. It takes more than one electron at once, but there the charge 0 lies 0.10 eV higher, so near that a negative U isn't shown.", "Counting from the valence-band top, the study from r²SCAN+rVV10's energies, in HSE06's gap of 3.9 eV, has (+1/−1) at 2.06 eV. That puts (+1/−1) 1.85 eV below HSE06's conduction-band bottom.", "At a charge of −1, it has 6 O at 2.24 to 2.66 Å, where Bi had 6 O at 2.25 to 2.56 Å. At a charge of +1, it has 6 O at 2.07 to 2.26 Å, where Bi had 6 O at 2.25 to 2.56 Å, and lies 0.3 Å off the site.", "The remaining notes are on the crystal's structure and ground state.", "The ground state's band edges weren't searched for again with spin–orbit coupling, so its gap with that may be too wide."]}, "run_times": {"this_property": ["Our DFT code, r²SCAN DFPT permittivity and Born charges with their ground state (30 atoms, 24 k-points, further k-points of its own for the field's response): 24 s on 16 vCPUs (AMD EPYC).", "Our DFT code, RPA@r²SCAN dielectric matrix at one q-point with its ground state (30 atoms, 3 k-points, 1,776 empty bands, 150 eV screening cutoff): 1.8 min on 16 vCPUs (Intel Xeon).", "Our DFT code, DD-RSH-CAM single point (30 atoms, 24 k-points): 4.0 min on 16 vCPUs (Intel Xeon).", "Our DFT code, DD-RSH-CAM's screened stand-in single point with band energies (30 atoms, 24 k-points, bands at 1 k-point): 4.6 min on 16 vCPUs (Intel Xeon).", "Our DFT code, r²SCAN single point (30 atoms, 24 k-points): 17 s on 4 vCPUs (AMD EPYC).", "Our DFT code, r²SCAN single point (30 atoms, 108 k-points): 17 s on 16 vCPUs (AMD EPYC).", "Our DFT code, r²SCAN single point with band energies, 2 runs (30 atoms, 24 k-points): 10 s (bands at 44 k-points) and 10 s (bands at 12 k-points) on 16 vCPUs (AMD EPYC).", "Our DFT code, HSE06 single point with band energies (30 atoms, 24 k-points, bands at 1 k-point): 2.9 min on 16 vCPUs (AMD EPYC).", "Our DFT code, r²SCAN single point with band energies (30 atoms, 60 k-points, bands at 4 k-points): 19 s on 16 vCPUs (Intel Xeon).", "Our DFT code, r²SCAN DFPT Γ-point phonons, permittivity and Born charges with their ground state (30 atoms, 24 k-points, further k-points of its own for the field's response): 1.8 min on 16 vCPUs (Intel Xeon).", "pydefect, finite-size charge corrections, 10 runs: 2 to 4 s each on 4 vCPUs, summing to 24 s.", "Its runs, timed or not, include those on the perfect crystal, and the semilocal search for the defect's structures."]}}